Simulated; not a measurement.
{"film": "amorphous In–Ga–Zn oxide (In:Ga:Zn = 3:1:1)", "defect": "an oxygen vacancy", "series": "Oxygen vacancies in amorphous In–Ga–Zn oxide (In:Ga:Zn = 3:1:1), from site to site", "method": "Plane-wave PAW DFT in our DFT code, at the one k-point (¼, ¼, ¼) and at the film's own fixed lattice. r²SCAN found the structures, with the middle of a smooth cutoff at 330 eV in the searches and then at 540 eV. HSE06, DD-PBE0 and HISS are single points at those structures, at 510 eV. DD-PBE0 has 1/ε∞ = 0.26 of exact exchange, by the film's calculated ε∞, and HISS is a double range-separated hybrid. An even number of electrons was relaxed without spin, and then tested for a lower magnetic state in r²SCAN, but in the hybrids only at saddles with a narrow gap. \"HSE06, relaxed\" is no single point, but has each structure converged again in HSE06. At each charge DFT relaxed starting structures about the site, and for a full shell that stayed there a learned potential proposed more. The lowest form at the site was taken, which needn't be the lowest in the cell. Where hops were searched, it then settled, step by step, into any lower minimum that it reaches with its electrons kept, either over less than 0.2 eV or, if that minimum is no hop away, by a way no higher than its lowest hop. Values are for the settled form unless they say otherwise. A vacancy lies at that O site of the perfect film which is left over when all O are matched to those by the least movement, so it can move while trapped electrons stay on some of the same metals. An ionised one often settles at another site, and its main level then includes that move. Annealing, which wasn't done, would let an ionised one find lower sites and the glass close up further about it, and so raise its levels. A formation energy has the Fermi level at the conduction edge, counts O from ½O₂ and H from ½H₂ at rest, and has Kumagai and Oba's correction for a charge's images. A level (q/q′) is the Fermi level at which those charges tie. Levels are counted from the same method's conduction edge in the perfect cell, with its atoms at rest, so a negative one is in the gap and a positive one in the band. That edge is at Γ, from a 2×2×2 mesh. Electrons that spread over more than a quarter of the atoms are the band's, and give no value. Atoms' shares and charges, lengths and harmonic wavenumbers are r²SCAN's. A free energy adds the ideal gas and three modes for each atom that comes or goes, and no other change in the film's vibrations or edges. To see whether the glass itself had relaxed, each full shell's form was undone, with any missing O put back in the best of up to 25 holes. A form one hop away wasn't, and may include such a gain. It's the end of one of the lowest few hops, and others may end lower. In, Ga and Zn count as bonded to O within 2.65, 2.35 and 2.5 Å, and to H within 2.45, 2.2 and 2.25. A bond to O is broken or made if it passes that by 0.15 Å on both sides. Coordinates are in Å from the O, the vacant site, the H or the middle of two H.", "film's_making": "The film is modelled by 8 cubic, periodic and stoichiometric cells of 168 atoms, with no surface and no hydrogen of their own. A learned potential cooled each from a melt, at 10 K/ps from 1,900 to 700 K, at no pressure. r²SCAN relaxed the cells to zero pressure, though a cube keeps a shear stress of about 1 GPa, and aged them: it put a vacancy (neutral, and +2) or a proton at each O, or a hydride beside each metal atom, relaxed, undid that and relaxed again, and kept any form that was over 0.04 eV lower with no O–O or metal–metal bond. A wider search can still find lower ones. A sputtered or ALD film isn't made so, and its structure may differ.", "known_errors": "At 34 sites r²SCAN's search was repeated with twice the effort and another seed. Of their 60 forms, 49 kept their energy within 0.05 eV. Seven came out lower, by up to 0.4 eV (about 30% of r²SCAN's gap), and four higher, by up to 0.75. Forms in five compositions were relaxed again in cells eight times as large, in r²SCAN at the lower cutoff and with no new search. Some bare vacancies then gave their electrons to the band, and fell by 0.4 to 1.5 eV (30% of r²SCAN's gap or more), so the small cell can hold forms that a film wouldn't. They were all three neutral ones whose filled level lay within 0.3 eV of the conduction edge, three of 13 from there to 0.7, and seven of nine at +1 within 0.6, but none of 13 deeper forms. With electrons kept at the defect, 39 levels moved by 0.05 eV (root mean square; 4% of that gap), and 81 formation energies by 0.06, but 20 others, in which more than five atoms move over 0.5 Å, by 0.18 (15%). At the same structures, 16 r²SCAN levels differed in VASP by 0.04 eV, and 40 formation energies by 0.07 (root mean squares; 3 and 5% of the gap). From each method's conduction edge, 29 levels lay on average 0.57 eV higher in r²SCAN than in the RPA with G₀W₀'s edge, and 0.40 higher in HSE06 (19 and 14% of G₀W₀'s gap). DD-PBE0's and HISS's differed from the RPA's by 2 and 5% of it (root mean squares), though their gaps are 17% wider. Where the ionised vacancy barely stays at its site, how far it settles depends on the search. ", "lab_check": "We found no measured thermodynamic level or formation energy of this defect in an amorphous film, so those and their trends with composition are unchecked. In crystalline ZnO, each method makes the vacancy deep, with no stable +1 charge, as is observed. Its filled level's depth there was 32% (1.0 eV) less than its absorption peak's energy in HSE06, which misses our bar of 0.8 eV, and 9 to 11% less in DD-PBE0 and HISS. With no bar set, 53 neutral vacancies' filled levels in amorphous InGaZnO₄ were compared with the mean optical depths of states in two sorts of transistor, which were put down to vacancies only by comparison with DFT. On average HSE06's were 17 and 31% too shallow, DD-PBE0's 36 and 13% too deep, and HISS's within 15%. HSE06's gap of amorphous InGaZnO₄ is 21% under measured ones, and DD-PBE0's and HISS's are 8 to 9% over.", "cell": {"atoms": "In42 Ga14 Zn14 O98", "side_Å": 13.01, "film's_density_g/cm³": 6.27}, "site": "cell 4, site 144 (InZn3), an O that was chosen at random, apart from its cell's others", "that_O_in_the_perfect_film": {"its_metals_(and_how_many_O_each_has)": "Zn at 1.96 Å (4 O), Zn at 2.06 Å (5 O), In at 2.08 Å (5 O), Zn at 2.14 Å (4 O)", "Bader_charge_e": -1.26, "electron's_potential_energy_over_the_mean_at_O_eV": 0.15, "atoms_within_3.5_Å_xyz": "O 0.00 0.00 0.00; Zn -0.48 -0.89 -1.68; Zn 1.67 -0.32 1.17; In -1.28 0.06 1.64; Zn 1.15 1.79 -0.19; O 2.71 0.53 -0.29; O 0.45 0.29 2.78; O -1.41 -2.24 1.13; O 0.03 2.42 -1.59; O 1.07 -0.39 -2.90; O -1.62 2.21 1.71; O -2.46 -0.72 -2.04; Zn 2.64 -0.90 -1.75; O 2.08 -2.08 1.79"}, "cell's_gap_eV": {"r²SCAN": 1.3, "HSE06": 2.39, "DD-PBE0": 3.17, "HISS": 3.3, "HSE06, relaxed": 2.48}, "calculated_static_permittivity_in_the_correction": 13.9, "charges": [{"charge": "+2", "starting_structures": "27, of which 2 went to another place or bonding", "film's_change": {"furthest_move": "Zn by 0.66 Å", "move_over_0.5_Å": "2 Zn, 1 In and 1 O", "bonds_broken": "1 In–O", "bonds_made": "1 In–O and 2 Zn–O"}, "atoms_within_3.5_Å_xyz": "Zn 1.80 -0.21 1.27; Zn -0.64 -1.02 -2.30; O 2.62 0.43 -0.30; O -1.35 -1.99 1.17; In -1.47 0.02 2.24; O 0.00 2.27 -1.43; O 0.53 0.27 2.62; Zn 1.66 2.15 -0.40; O 1.01 -0.39 -2.95; O -1.62 2.10 1.72; Zn 2.58 -0.98 -1.80; O -2.53 -0.75 -2.14; O 2.14 -2.03 1.77; Zn 0.96 1.58 -2.96", "formation_energy_eV": {"r²SCAN": 2.72, "HSE06": 2.81, "DD-PBE0": 3.51, "HISS": 3.78, "HSE06, relaxed": 2.89}, "of_which_the_images'_correction_in_r²SCAN_eV": 0.27, "a_lower_form_one_hop_away": {"hop": "the vacancy moves", "barrier_in_r²SCAN_eV": 0.26, "formation_energy_eV": {"r²SCAN": 2.3, "HSE06": 2.51, "DD-PBE0": 3.23, "HISS": 3.66, "HSE06, relaxed": 2.57}}}, {"charge": "+1", "starting_structures": "3, of which 2 gave electrons to the conduction band", "trapped_electrons": {"of_the_highest_filled_level": "In with 4 O has 23% (and gains 0.35 e)"}, "film's_change": {"furthest_move": "Zn by 0.63 Å", "move_over_0.5_Å": "2 Zn", "bonds_made": "1 Zn–O"}, "trapped_electrons'_Kohn–Sham_level_eV": {"r²SCAN": -0.13, "HSE06": -0.46, "DD-PBE0": -1.13, "HISS": -0.81, "HSE06, relaxed": -0.7}, "formation_energy_eV": {"r²SCAN": 3.07, "HSE06": 3.08, "DD-PBE0": 3.46, "HISS": 3.85, "HSE06, relaxed": 3.12}, "of_which_the_images'_correction_in_r²SCAN_eV": 0.1}, {"charge": "0", "starting_structures": "35, of which 1 gave electrons to the conduction band", "trapped_electrons": {"of_the_highest_filled_level": "In with 2 O has 26% (and gains 0.87 e), Zn with 3 O has 11% (and gains 0.20 e)", "closest_of_those_metals": "In–Zn at 2.85 Å, against 3.55 in the perfect film"}, "film's_change": {"furthest_move": "In by 1.02 Å", "move_over_0.5_Å": "2 In, 1 Zn and 2 O", "bonds_broken": "4 In–O", "bonds_made": "3 In–O and 2 Zn–O"}, "atoms_within_3.5_Å_xyz": "In -0.81 0.46 0.81; Zn -0.60 -0.94 -1.67; Zn 1.93 -0.31 1.45; O 0.45 0.41 2.59; O 0.03 2.31 -1.40; O 2.70 0.42 -0.21; Zn 1.73 2.12 -0.40; O -1.46 -2.35 1.06; O 1.00 -0.44 -2.82; O 1.78 -2.16 1.36; O -1.58 2.31 1.60; Zn 2.63 -0.98 -1.72; O -2.55 -0.74 -2.09; Zn 0.93 1.51 -2.94", "trapped_electrons'_Kohn–Sham_level_eV": {"r²SCAN": -0.76, "HSE06": -1.37, "DD-PBE0": -2.1, "HISS": -1.89, "HSE06, relaxed": -1.43}, "formation_energy_eV": {"r²SCAN": 3.06, "HSE06": 2.9, "DD-PBE0": 2.94, "HISS": 3.41, "HSE06, relaxed": 2.91}}], "level_(+2/0)_from_the_conduction_edge_eV": {"r²SCAN": 0.17, "HSE06": 0.05, "DD-PBE0": -0.28, "HISS": -0.19, "HSE06, relaxed": 0.01}, "that_level_with_the_lower_forms_one_hop_away_eV": {"r²SCAN": 0.38, "HSE06": 0.2, "DD-PBE0": -0.14, "HISS": -0.13, "HSE06, relaxed": 0.17}, "stable_charge_at_the_conduction_edge,_before_any_hop": {"r²SCAN": "+2", "HSE06": "+2", "DD-PBE0": "0", "HISS": "0", "HSE06, relaxed": "+2"}, "those_methods_agree_on_it": false, "levels_with_every_charge_at_the_chosen_site_eV": {"(+2/+1)": {"r²SCAN": 0.35, "HSE06": 0.27, "DD-PBE0": -0.05, "HISS": 0.07, "HSE06, relaxed": 0.23}, "(+1/0)": {"r²SCAN": -0.01, "HSE06": -0.18, "DD-PBE0": -0.52, "HISS": -0.44, "HSE06, relaxed": -0.22}}, "correlation_energy_U_there,_the_second_electron's_level_less_the_first's_eV": {"r²SCAN": -0.36, "HSE06": -0.45, "DD-PBE0": -0.48, "HISS": -0.51, "HSE06, relaxed": -0.45}, "notes": ["At charge +1, in r²SCAN and HSE06, the highest filled level lies over the conduction edge or within 0.6 eV of it, so in a larger cell the band may take its electrons."], "note_on_the_runs": "A run of rough relaxations has up to four, with the time of all and the steps of the longest.", "run_times": ["rough r²SCAN relaxations of a search, in our DFT code, 32 runs (167 to 168 atoms): 78 to 1,119 s each on 8 vCPUs (AMD EPYC, Intel Xeon).", "relaxations with a learned potential, and not DFT, 2 runs (167 atoms): 7 to 9 s each on one shared H100.", "r²SCAN relaxation and single point, in our DFT code, 3 runs (167 atoms): 163 to 270 s each on 8 vCPUs (AMD EPYC).", "single points in HSE06, DD-PBE0, HISS, with the search for lower states, in our DFT code, 3 runs (167 to 168 atoms): 37 to 52 s each on one H200.", "HSE06 relaxation and single point, in our DFT code, 3 runs (167 to 168 atoms): 20 to 28 s each on one H200.", "rough r²SCAN relaxations of a search, in our DFT code (167 atoms): 179 s on 4 vCPUs (AMD EPYC).", "single points in HSE06, DD-PBE0, HISS, with the search for lower states, in our DFT code (167 atoms): 163 s on one H100.", "HSE06 relaxation and single point, in our DFT code (167 atoms): 58 s on one H100.", "the molecule O₂ in each method, in our DFT code (2 atoms): 46 s on one H200.", "r²SCAN force constants by finite differences, in our DFT code (168 atoms): 188 s on 8 vCPUs (AMD EPYC).", "rough r²SCAN relaxations of a search, in our DFT code (168 atoms): 7 s on one H200.", "r²SCAN relaxation and single point, in our DFT code (168 atoms): 14 s on one H200.", "single points in r²SCAN, HSE06, DD-PBE0, HISS, with the search for lower states, in our DFT code (168 atoms): 146 s on one H200.", "single points in HSE06, with the search for lower states, in our DFT code (168 atoms): 36 s on one H200."]}